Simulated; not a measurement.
{"formula": "KYbW2O8", "space_group": "C2/c", "property": "the optical frequencies, with the atoms that move in each", "method": {"name": "lattice dynamics at Γ, starting from the crystal as relaxed in r²SCAN+D4", "program": "our DFT code", "run_in": "r²SCAN+D4", "as_run": ["Our DFT code calculated the vibrations at Γ from displacements in r²SCAN+D4, for the relaxed crystal, in its magnetic order."], "in_general": "The harmonic frequencies at the zone centre of the primitive cell are calculated in the ground state's own method and magnetic order, for a metal or an insulator. They leave out the longitudinal shift, anharmonicity and the rest of the zone, so they can't show that a crystal is stable. Against 15 or more crystals' measurements, r²SCAN's and HSE06's highest frequency was typically 2 or 3% off, more if soft. Our DFT code gives the force constants, or VASP the forces on displaced atoms, from which our own scripts take them. The scripts impose the crystal's symmetry and the acoustic sum rule, and find the modes.", "caveats": ["An imaginary frequency means that in r²SCAN+D4 the crystal would distort along that vibration."]}, "notes": ["Our DFT code calculated the vibrations at Γ from displacements in r²SCAN+D4, for the relaxed crystal, in its magnetic order."], "caution": "Some of these results are doubtful; see the notes after them.", "structure": {"cell": {"a": 10.595, "b": 10.239, "c": 7.472, "beta": 130.74}, "sites": [["K", "4e", 0, 0.201, 0.25], ["Yb", "4e", 0, 0.7726, 0.25], ["W", "8f", 0.1981, 0.5, 0.7351], ["O", "8f", 0.0226, 0.3906, 0.968], ["O", "8f", 0.1241, 0.083, 0.6877], ["O", "8f", 0.192, 0.4239, 0.4447], ["O", "8f", 0.2219, 0.1587, 0.1234]], "relaxed_in": "r²SCAN+D4", "starting_structure": "a calculated one from the Materials Project"}, "values": {"lowest_optical_vibration_at_Γ_in_cm⁻¹": -74, "highest_vibration_at_Γ_without_the_longitudinal_shift_in_cm⁻¹": 939}, "notes_on_the_results": {"notes": ["Optical vibrations at Γ in cm⁻¹, each with the element that has the largest share of its kinetic energy: 74i (71% Yb), 67i (81% Yb), 87 (80% W), 97 (53% W), 98 (51% K), 103 (52% W), 111 (51% W), 112 (53% Yb), 115 (84% K), 121 (53% W), 129 (81% K), 130 (47% K), 137 (90% K), 148 (69% W), 155 (65% K), 157 (47% K), 160 (72% W), 162 (90% O), 178 (82% O), 180 (85% O), 181 (45% W), 197 (49% W), 203 (91% O), 219 (43% O), 225 (50% O), 235 (94% O), 236 (87% O), 261 (55% O), 263 (86% O), 280 (84% O), 285 (91% O), 288 (99% O), 300 (95% O), 301 (95% O), 303 (98% O), 318 (90% O), 327 (95% O), 345 (94% O), 351 (86% O), 352 (95% O), 369 (87% O), 374 (94% O), 379 (94% O), 397 (93% O), 409 (88% O), 420 (96% O), 420 (96% O), 437 (98% O), 441 (99% O), 453 (99% O), 462 (88% O), 515 (100% O), 530 (100% O), 593 (91% O), 614 (91% O), 675 (98% O), 679 (97% O), 726 (95% O), 749 (95% O), 758 (93% O), 761 (91% O), 772 (93% O), 777 (92% O), 806 (91% O), 835 (92% O), 883 (99% O), 912 (97% O), 928 (98% O), 939 (97% O). In a polar crystal these are the transverse frequencies.", "An imaginary frequency means that in r²SCAN+D4 the crystal would distort along that vibration. Moving the atoms along the vibration at 74i cm⁻¹ would lower the space group to Cc.", "With an imaginary vibration, no element's frequency in step with its copies is given, nor the root mean square of all."]}, "run_times": {"this_calculation": ["Our DFT code, r²SCAN+D4 finite-difference Γ-point phonons with their ground state (24 atoms, 75 k-points, spin-polarised): 3.8 h on 16 vCPUs (Intel Xeon)."]}}